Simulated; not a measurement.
{"formula": "LaCu3Ru4O12", "space_group": "Im-3", "property": "vacancy", "of": {"defect": "O vacancy", "charge": 0}, "method": {"name": "r²SCAN supercell, relaxed in a fixed cell", "program": "dft", "known_error": "In 25 pure metals the vacancy's energy was 0.3 eV from the measured one on average and up to 1.1 eV off, and O's in twelve oxides 0.8 eV and up to 1.9; no alloy or metallic compound was checked, and of magnetic compounds only two oxides, whose O vacancies were 0.3 and 0.9 eV too high."}, "notes": ["It is in a ferrimagnetic supercell of 80 atoms that repeats every 10.6 Å.", "In the compound the chemical potential of O is at most its element's, and wherever it is lower, the vacancy costs less by as much.", "The remaining notes are on the crystal's structure and ground state.", "r²SCAN binds monovalent Cu in oxides too weakly against divalent Cu and the metal, by about 0.1 eV for each Cu atom in our test against measurement. So it makes Cu₂O unstable against CuO and Cu, though the real one is stable.", "Without a U, r²SCAN can turn an insulating oxide or halide with moments into a metal.", "r²SCAN can give a metal moments that are too large, or that the real one lacks, and can choose the wrong order."], "caution": "The crystal's structure or ground state is in some doubt; see the notes after the results.", "values": {"formation_energy_with_its_atom_put_in_its_element_eV": 3.67, "the_same_with_no_atom_moved_eV": 3.95, "element_as": "O₂ molecules", "change_of_net_moment_muB": 0.0}, "structure": {"cell": {"a": 7.471}, "sites": [["La", "2a", 0, 0, 0], ["Cu", "6b", 0, 0.5, 0.5], ["Ru", "8c", 0.25, 0.25, 0.25], ["O", "24g", 0, 0.1727, 0.3084]], "relaxed_in": "r²SCAN", "starting_structure": "a calculated one from the Materials Project"}, "ground_state": {"method": "r²SCAN", "program": "dft", "energy_above_hull_meV_per_atom": 9, "magnetic_order": "ferrimagnetic"}, "notes_on_the_results": {"notes": ["Relaxing moves the nearest atoms: 1 Cu by 0.24 Å inwards; 2 Ru by 0.04 Å inwards.", "A learned potential (PET-OMat) gave DFT its first guess, and found no other low minimum by pushing the atoms around this vacancy.", "The remaining notes are on the crystal's structure and ground state.", "The ground state leaves out spin–orbit coupling, which is strong on Ru, and can change or remove the moments, and with them the order and any gap."]}, "run_times": {"this_property": ["The learned potential PET-OMat, relaxations of a supercell with a vacancy (79 atoms, 1 defect position): 28 s on 16 vCPUs (AMD EPYC).", "r²SCAN relaxation in a fixed cell, 2 runs (3×3×3 k-mesh, spin-polarised): 2.0 min (80 atoms, 4 steps) and 2.3 min (79 atoms, 5 steps) on 16 vCPUs (AMD EPYC).", "r²SCAN single point, 3 runs (spin-polarised): from 17 s (20 atoms, 864 k-points) to 8.8 min (79 atoms, 6×6×6 k-mesh) on 16 vCPUs (AMD EPYC), summing to 11 min.", "r²SCAN single point (20 atoms, 108 k-points, spin-polarised): 14 s on 4 vCPUs (AMD EPYC).", "Together these used 4.1 vCPU-hours.", "Its runs, timed or not, include those on the perfect crystal, but not any shared ones behind its element's energy."]}}